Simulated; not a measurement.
{"film": "borophosphosilicate glass with three B and two P to 14 Si", "guest": "Cs", "method": "Plane-wave PAW DFT in our DFT code, at Γ, in fixed periodic cells with one added atom of the guest. Many starts were proposed by a learned potential, and r²SCAN found every structure here, with a cutoff of 330 eV, coarse grids and a held total spin. Energies are single points at those structures, with a free spin and the program's search for lower electronic states, in r²SCAN, r²SCAN+rVV10 and PBEsol at 570 eV, and in HSE06 and DD-PBE0 at 510 eV. (The cutoffs are smooth, and the program's warnings quote their upper ends, 10% higher.) Another method may prefer another site, spin or path than r²SCAN's. DD-PBE0 is PBE0 with 1/ε∞ of exact exchange, here 0.46. A full shell with a wide gap was tested for a magnetic state only in r²SCAN. There is no spin–orbit coupling, and no thermal or zero-point term. A cell's highest filled and lowest empty Kohn–Sham levels are given where they lie at the guest, shifted for its images, which can put them outside the gap.", "cells": "The film is modelled by 5 periodic cells, with no surface, which were chosen from 12 for a low energy and a wide gap. Each was built from chosen groups, with no dangling bond, by Wooten, Winer and Weaire's bond switching on our own rough springs, at a chosen 2.18 g/cm³, so its chemistry is assumed, and a deposited film has more defects. The learned potential PET-MAD-S 1.6 then relaxed each, with or without a brief anneal, and kept whichever of 40 or more local disturbances lowered it, and r²SCAN+rVV10 relaxed it to zero stress. This record uses 2 of them.", "check_against_measurements": "We found no measured energy of solution or charge level to check these against. Ten ions' bonds in silica, two silicate glasses and As₂Se₃ were a mean of 3.7% from those in X-ray absorption, and mostly too long, which missed our mark of 3%. The measured ions have compensating charges nearby, which these lack, and six are in a glass of another composition.", "known_errors": "Cells scatter by a median 0.14 eV, and in 10 trials another seed's first search moved the stablest energy by a mean of 0.15 eV (each about 6% of a typical one), and at worst by 0.65 eV. In cells four times as large, 9 energies at charge +1 moved by a mean of 0.02 eV (about 1%), 16 at +2 by 0.10 eV (2%), and 10 at higher charges by 0.25 eV (5%), and at worst by 0.53 eV. About a tenth of charged sites have a potential that is centred away from the guest, and can be further off. VASP's r²SCAN, at the same structures, differed from 21 energies of solution by a mean of 0.04 eV (1.5%). A search twice as hard found a site over 0.1 eV lower for 16 of 81 charges, and ended that much higher for 3. Real films have rarer and deeper sites, and other defects, than a few small cells do, and their density may differ.", "film_alone": {"atoms_in_a_cell": {"Si": 28, "B": 6, "P": 4, "O": 75}, "density_g_per_cm3": 2.26, "r²SCAN_permittivity_at_Γ_as_a_median_of_three_cells": {"static": 3.95, "optical": 2.19}, "gap_at_Γ_eV": {"r²SCAN": 5.89, "r²SCAN+rVV10": 5.76, "PBEsol": 5.25, "HSE06": 7.01, "DD-PBE0": 9.91}}, "definitions": "An energy of solution is that of moving one atom from its own crystal (bcc Cs, relaxed in each semilocal method on a dense mesh), or from the vacuum, to the lowest site found in a cell. Any electrons go to or from the middle of that method's gap. A real contact sets another Fermi level, and each eV higher adds the charge × 1 eV, so a negative energy needn't mean that the metal dissolves. A charge is the whole cell's, and needn't be the guest's oxidation state. Its images are corrected by Kumagai and Oba's scheme. Charges from 0 to +1 were tried. A learned potential relaxed over 100 starts in a cell, in its voids and its bonds, and at each charge r²SCAN relaxed the lowest few and some others. The guest replaces no atom, so a slow reaction with the film could end lower. A charge has values only if r²SCAN leaves no loose electron, hole or spin in the film in at least half of the cells, though the film's own bonds may take up or give a pair of electrons. A level under 0 or over the gap lies in a band. Two of the film's atoms count as bonded up to 0.33 Å over their covalent radii's sum, unless both are Si, Ge, B or P and they share two or more N, O or C neighbours. A bond is listed as broken or made only if their distance also changes by over 0.5 Å, and a metal's contacts with metals, Si or Ge aren't listed.", "stablest_charge_at_mid-gap": {"r²SCAN": "+1", "r²SCAN+rVV10": "+1", "PBEsol": "+1", "HSE06": "+1", "DD-PBE0": "+1"}, "its_mean_energy_of_solution_eV": {"from_its_crystal": {"r²SCAN": -2.57, "r²SCAN+rVV10": -2.9, "PBEsol": -2.34}, "from_the_free_atom": {"r²SCAN": -3.24, "r²SCAN+rVV10": -3.67, "PBEsol": -3.11, "HSE06": -3.22, "DD-PBE0": -3.75}}, "references'_moments_μB": {"the_free_atom": 1.0}, "methods_agree_on": {"the_sign_from_its_crystal": true, "the_sign_from_the_free_atom": true}, "by_charge": {"+1": {"mean_from_its_crystal_eV": {"r²SCAN": -2.57, "r²SCAN+rVV10": -2.9, "PBEsol": -2.34}, "mean_from_the_free_atom_eV": {"r²SCAN": -3.24, "r²SCAN+rVV10": -3.67, "PBEsol": -3.11, "HSE06": -3.22, "DD-PBE0": -3.75}, "r²SCAN_lowest_sites": {"cell 1": {"from_its_crystal_eV": -2.56, "charge_correction_in_that_eV": 0.5, "film's_bonds_changed": "none", "neighbours_Å": "O 2.82, O 2.90, O 2.97, O 2.99, O 3.20, O 3.34, O 3.35, O 3.35, O 3.57", "guest's_Bader_charge_e": 0.92, "cell's_moment_μB": 0, "atoms_within_3.6_Å_of_the_guest_xyz": "O 1.05 -2.61 -0.13; O -0.81 1.26 -2.49; O 0.74 2.14 1.92; O -1.61 -1.76 -1.79; O -1.63 2.53 1.09; O 3.20 0.57 -0.78; O 1.67 2.41 -1.60; O 2.03 0.14 2.66; O -2.78 -2.17 0.51; Si -0.24 3.30 1.38"}, "cell 2": {"from_its_crystal_eV": -2.58, "charge_correction_in_that_eV": 0.48, "film's_bonds_changed": "none", "neighbours_Å": "O 2.96, O 3.03, O 3.08, O 3.12, O 3.27, O 3.41, O 3.52, O 3.53", "guest's_Bader_charge_e": 0.93, "cell's_moment_μB": 0, "atoms_within_3.6_Å_of_the_guest_xyz": "O -1.12 -1.37 2.38; O -0.21 1.24 -2.75; O -1.72 2.32 -1.06; O -2.11 -0.89 -2.12; O 1.38 -2.96 -0.25; O 1.46 -1.59 2.64; O 2.07 -0.08 -2.84; O -2.19 1.02 2.57"}}}}, "charges_with_no_value": {"0": "In r²SCAN an electron lies in the film, away from the guest, in most or all of the cells."}, "run_times": ["the guest's starting places, by geometry alone, 2 runs: 8 to 13 s each on 4 vCPUs (AMD EPYC 9755).", "relaxations with a learned potential, and not DFT, 8 runs (114 atoms): 4 to 31 s each on one shared H100.", "relaxations at each charge, in r²SCAN at the searches' cutoff, in our DFT code, 2 runs (114 atoms): 46 to 57 s each on one H100.", "single points in r²SCAN, then r²SCAN+rVV10, then PBEsol, with the search for lower states, in our DFT code, 4 runs (113 to 114 atoms): 68 to 95 s each on 8 vCPUs (AMD EPYC, AMD EPYC 9755, Intel Xeon).", "single points in HSE06, then DD-PBE0, with the search for lower states, in our DFT code, 2 runs (113 atoms): 15 to 17 s each on one H200.", "single points in HSE06, then DD-PBE0, with the search for lower states, in our DFT code, 2 runs (114 atoms): 15 to 16 s each on one H100.", "relaxations of the film with the guest taken out, in r²SCAN at the searches' cutoff, in our DFT code, 2 runs (113 atoms): 101 to 118 s each on 4 vCPUs (AMD EPYC 9755).", "single points in r²SCAN, with the search for lower states, in our DFT code, 2 runs (113 atoms): 50 to 56 s each on 8 vCPUs (AMD EPYC 9755).", "the free atom in r²SCAN, in our DFT code (1 atoms): 30 s on 8 vCPUs (AMD EPYC).", "the free atom in r²SCAN+rVV10, in our DFT code (1 atoms): 37 s on 8 vCPUs (AMD EPYC).", "the free atom in PBEsol, in our DFT code (1 atoms): 22 s on 8 vCPUs (AMD EPYC).", "the free atom in HSE06, in our DFT code (1 atoms): 32 s on 8 vCPUs (AMD EPYC).", "the free atom in DD-PBE0, in our DFT code (1 atoms): 52 s on 8 vCPUs (AMD EPYC 9755).", "the guest's own crystal, relaxed in r²SCAN, in our DFT code (1 atoms): 26 s on 8 vCPUs (AMD EPYC).", "the guest's own crystal, relaxed in r²SCAN+rVV10, in our DFT code (1 atoms): 19 s on 8 vCPUs (AMD EPYC).", "the guest's own crystal, relaxed in PBEsol, in our DFT code (1 atoms): 12 s on 8 vCPUs (AMD EPYC)."]}